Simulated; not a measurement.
{"formula": "YCuAl3", "space_group": "Pnma", "property": "optical response and colour of a metal", "method": {"name": "r²SCAN", "program": "dft", "known_error": "In our tests on 21 metals, its reflectance near 633 nm missed the measured one by 4 percentage points in the median, but by 19 to 28 in copper, TiN and AuAl₂, and in an earlier test by 38 in VN."}, "notes": ["The spectrum is that of independent particles, without local fields or spin–orbit coupling. The free electrons' damping isn't calculated, but taken as 0.1 eV. The transitions between bands are smeared by 0.1 eV, and their lifetimes, which would smooth peaks and dips, are left out.", "A reflectance is a flat surface's at normal incidence, and the colour is that of its mirror reflection in daylight. They and ε are means over polarisations. The film is free-standing and has that mean ε, and the sunlight is AM1.5G. The sphere is far smaller than the wavelength, and a value for a range is a mean over photon energy.", "r²SCAN puts the filled d bands of Cu too high, so any transitions from them begin too low, in a true metal by some tenths of an eV.", "The lowest plasmon is taken as the first energy at which ε₁ rises through zero with an ε₂ under 2, or under 5 if that zero is sharp. The strongest peak of energy loss can lie far higher. Over 8 eV ε₁ often grazes zero, so the plasmon can be many eV wide, and another zero could have counted. Its energy hasn't been tested against measurement."], "structure": {"cell": {"a": 8.25, "b": 4.04, "c": 10.68}, "sites": [["Y", "4c", 0.1792, 0.25, 0.0026], ["Cu", "4c", 0.1101, 0.25, 0.3614], ["Al", "4c", 0.0604, 0.25, 0.5893], ["Al", "4c", 0.3579, 0.25, 0.7173], ["Al", "4c", 0.388, 0.25, 0.2844]], "relaxed_in": "r²SCAN", "starting_structure": "a calculated one from the Alexandria database"}, "values": {"unscreened_plasma_energy_of_free_electrons_eV": 3.62, "least_unscreened_plasma_energy_over_polarisations_eV": 2.47, "polarisation_of_plasmon_and_onset": "along b", "lowest_plasmon_eV": 14.93, "interband_onset_eV": null, "reflectance_percent": {"450 nm": 60, "550 nm": 60, "633 nm": 60, "650 nm": 60}, "permittivity_at_633_nm": {"ε1": 1.9, "ε2": 32}, "interband_ε2": {"0.5 eV": 42, "0.75 eV": 41, "1 eV": 38, "1.25 eV": 36, "1.5 eV": 32, "2 eV": 31, "3 eV": 21, "5 eV": 7.1}, "colour_CIELAB": {"L*": 82, "a*": 0, "b*": 0, "C*": 0}, "sunlight_absorbed_by_an_opaque_piece_percent": 39, "daylight_through_a_10_nm_film_percent": 15, "width_of_hyperbolic_range_eV": 0.0, "absorption_of_a_small_sphere_in_water_um2_per_um3": {"400 to 700 nm": 10, "700 to 1350 nm": 3.9}, "mean_interband_ε2_from_800_to_2500_nm": 38}, "ground_state": {"method": "r²SCAN", "program": "dft", "energy_above_hull_meV_per_atom": 29, "magnetic_order": "none"}, "notes_on_the_results": {"notes": ["The free electrons' plasma energy is 3.62 eV (3.2 along a, 4.8 along b and 2.5 along c). The plasmon is given for light polarised along b, where the crystal conducts best. That polarisation's ε₁ first rises through zero at 0.95 eV, but with an ε₂ of 29 that is too damped to count as a plasmon. The lowest zero that is sharp, or has little loss, is the plasmon at 14.93 eV.", "For light polarised along b, the ε₂ of the transitions between bands is already over 1 at 0.3 eV, the lowest energy that is looked at, so no onset is given. A clear window, in which it stays under 1 just above the plasmon, is looked for only where the plasmon lies under 5 eV.", "At 633 nm, by axis, ε is −0.15 + 39i along a, 7.1 + 25i along b and −1.1 + 32i along c. Depending on the polarisation, it reflects 64% along a, 54% along b and 61% along c, a contrast of 10 points.", "The absorption of a small sphere of it in water has no strong, clear peak between 0.5 and 5 eV, but rises to 69 μm² per μm³ by 5 eV. The sphere's plasmon needs ε₁ near −3.5 and a small ε₂.", "From 0.3 eV, the lowest energy that is looked at, to 0.95 eV, ε₁ is negative for one polarisation and positive for another, and that is the widest of several such stretches. But to count as hyperbolic it has to be larger in size than ε₂ in both, and no such range is 0.05 eV wide. Within that stretch it comes nearest at 0.64 eV, where ε is 14 + 57i along a, −24 + 38i along b and 29 + 46i along c.", "The remaining notes are on the crystal's structure and ground state.", "The crystal lies 29 meV per atom above another structure of this formula, one built by analogy with a form of HoCuAl₃, in space group I4mm."]}, "run_times": {"this_property": ["r²SCAN single point with independent-particle optics (20 atoms, 168 k-points, 84-point k-mesh for the optics, 205 bands, k·p interpolation between the k-points): 35 s on 16 vCPUs (AMD EPYC)."]}}